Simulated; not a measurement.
{"formula": "Co23B6", "space_group": "Fm-3m", "property": "phonon-limited electrical resistivity", "method": {"name": "Harmonic phonons and their coupling to each spin's electrons by linear response in PBEsol, without spin–orbit coupling, and then the Boltzmann equation with the spins held in the ground state's order, whose result our own script scales to the converged plasma energies", "program": "dft", "known_error": "It leaves out magnons and disorder of the spins, and in our tests it gave 0.24 to 0.79 times the measured resistivities of seven magnets that are ordered at 300 K, and Fe's current a polarisation of 21%, against 77% measured in a film (arXiv:2412.20531)."}, "notes": ["The mesh of phonons stands for a supercell 15 Å wide.", "The current is shared between the spins by Ziman's formula, as if only phonons scattered, and no collision flipped a spin.", "Magnons and disorder of the spins are left out. They add to the resistivity and mix the two spins' currents, the more so the nearer the ordering temperature is, which isn't calculated here.", "A magnet's phonons are interpolated plainly, with no correction from the mesh for the Fermi surface, which can put λ a fifth or more off.", "These numbers are for spins that are held in order, which can itself make directions differ. If the real crystal orders only below 300 K, or not at all, then at 300 K its current isn't polarised, and any disordered moments may scatter more than the phonons do.", "It's in PBEsol since we don't run r²SCAN's linear response on magnets.", "The remaining notes are on the crystal's structure and ground state.", "r²SCAN puts the magnetic metals Cr, Fe and Co too low in energy beside many of their compounds, so one that has been made can seem unstable, most of all where that element is among its competing phases.", "r²SCAN can give a metal moments that are too large, or that the real one lacks, and can choose the wrong order."], "caution": "Some of these results are doubtful; see the notes after them.", "structure": {"cell": {"a": 10.373}, "sites": [["Co", "4a", 0, 0, 0], ["Co", "8c", 0.25, 0.25, 0.25], ["Co", "32f", 0.3798, 0.3798, 0.3798], ["Co", "48h", 0, 0.1706, 0.1706], ["B", "24e", 0.2759, 0, 0]], "relaxed_in": "r²SCAN", "starting_structure": "a measured one from the Crystallography Open Database"}, "values": {"resistivity_300K_microohm_cm": 25, "current_weighted_mean_free_path_300K_nm": 13, "currents_spin_polarisation_towards_the_majority_percent": 79, "carriers_by_spin": {"majority": {"plasma_energy_eV": 2.2, "states_at_fermi_level_per_eV_per_atom": 0.17, "electron_phonon_coupling_lambda": 0.12, "transport_electron_phonon_coupling": 0.12}, "minority": {"plasma_energy_eV": 1.7, "states_at_fermi_level_per_eV_per_atom": 0.78, "electron_phonon_coupling_lambda": 0.55, "transport_electron_phonon_coupling": 0.6}}}, "ground_state": {"method": "r²SCAN", "program": "dft", "energy_above_hull_meV_per_atom": 34, "magnetic_order": "ferromagnetic"}, "notes_on_the_results": {"notes": ["The values aren't for the structure given, but for the one to which it relaxes again in PBEsol, where its volume is 2.8% smaller. The moments within its atoms' spheres are 23% below the ground state's, and its net moment is 27.66 μB per formula unit, against the ground state's 34.58.", "Any mean free path isn't scaled to the converged plasma energies, and its convergence wasn't checked. With an eighth of the points on the mesh for the Fermi surface, the resistivity differs by 16%. For a spin that carries much of the current, the density of states on the mesh for the Fermi surface is 5% below the converged one, so λ is probably about as much too low. The phonons' own mesh wasn't refined."]}, "run_times": {"this_property": ["PBEsol single point (29 atoms, 3×3×3 k-mesh, spin-polarised): 13 s on 4 vCPUs (AMD EPYC).", "PBEsol single point (29 atoms, 7×7×7 k-mesh, spin-polarised): 16 s on 16 vCPUs (AMD EPYC).", "PBEsol relaxation (29 atoms, 5×5×5 k-mesh, spin-polarised, 6 steps): 17 s on 16 vCPUs (AMD EPYC).", "PBEsol DFPT electron–phonon coupling with its ground state and Boltzmann resistivity (29 atoms, 4×4×4 k-mesh, 2×2×2 q-mesh, 12×12×12 fine k- and q-mesh, spin-polarised): 12 h on 60 vCPUs (Intel Xeon).", "Together these used 700 vCPU-hours."]}}